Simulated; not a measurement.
{"formula": "BiB3O6", "space_group": "C2", "property": "relaxed structure and ground state", "method": {"name": "r²SCAN+D4", "program": "dft", "in_general": "The crystal is relaxed with density functional theory in a plane-wave PAW code, using r²SCAN+D4, with spin. That is r²SCAN, a meta-GGA functional, with the D4 correction for dispersion forces. DFT starts from a learned potential's guess (PET-MAD or PET-OMat) where that lies near the starting structure, and from the starting structure too where the guess goes far. A few collinear magnetic orders are tried wherever a moment survives, and the relaxation keeps the starting symmetry unless such an order lowers it. All this is at 0 K, for perfectly ordered crystals, without zero-point energy, spin–orbit coupling or a Hubbard U. D4 adds an attraction between pairs of atoms, whose strength goes by their elements, their numbers of neighbours and their estimated charges, and a term for triples. For many elements the pairs' strength can change abruptly with the number of neighbours, which put steps of up to 40 meV per atom in the energies of their measured crystals as we scaled the cells. Such steps turned up with Be, Na, Mg, K, Ca, Cr, Mn, Fe, Co, Ni, Rb, Sr, Tc, Ru, Pd, In, Sn, Cs, Ba, Eu, Re, Os, Tl and Pb, though seldom with some of them. Smaller ones, of up to about 7 meV per atom, also turned up with some of the other elements, most often Mo and W.", "caveats": ["Spin–orbit coupling, which is left out, may narrow this gap. In our tests on 266 insulators with bismuth, pooled over methods from PBE and r²SCAN to hybrids and G₀W₀, it took 0.45 eV off the gap in the median, and up to 1.7."]}, "structure": {"cell": {"a": 7.184, "b": 4.873, "c": 6.499, "beta": 104.91}, "sites": [["Bi", "2a", 0, 0, 0], ["B", "2b", 0, 0.6903, 0.5], ["B", "4c", 0.248, 0.5411, 0.3049], ["O", "4c", 0.0918, 0.8729, 0.6829], ["O", "4c", 0.1441, 0.5173, 0.4486], ["O", "4c", 0.207, 0.6937, 0.1227]], "relaxed_in": "r²SCAN+D4", "starting_structure": "a measured one from the Crystallography Open Database", "before_relaxation": {"space_group": "C2", "cell": {"a": 7.116, "b": 4.993, "c": 6.508, "beta": 105.62}, "sites": [["Bi", "2a", 0, 0, 0], ["B", "2b", 0, 0.709, 0.5], ["B", "4c", 0.248, 0.556, 0.306], ["O", "4c", 0.092, 0.885, 0.684], ["O", "4c", 0.146, 0.541, 0.451], ["O", "4c", 0.208, 0.706, 0.124]]}}, "values": {"volume_Å3_per_atom": 10.99, "density_g_per_cm3": 5.1, "formation_energy_eV_per_atom": -2.322, "band_gap_eV": 4.36, "least_direct_gap_eV": 4.85, "magnetic_order": "none"}, "measured": ["Measured at an unlisted temperature: a = 7.116 Å, b = 4.993 Å, c = 6.508 Å and β = 105.62° (Acta Crystallographica C 40, 343, 1984; COD 2018871). The relaxed volume is 1.3% smaller. In the measured cell, the relaxed fractional coordinates put every atom within 0.08 Å of its measured place."], "notes_on_the_results": {"notes": ["Relaxed BiB₃O₆: space group C2, 10 atoms in the primitive cell, 10.99 Å³ per atom, 5.10 g/cm³", "Neighbours: Bi has 6 O (2 at 2.11, 2 at 2.40 and 2 at 2.61 Å, the nearest two 90° apart). B1 has 4 O (2 at 1.44 and 2 at 1.50 Å). B2 has 3 O (1 at 1.34, 1 at 1.37 and 1 at 1.40 Å). O1 has 2 B at 1.40 and 1.50 Å (126° apart) and 1 Bi at 2.40 Å. O2 has 2 B at 1.34 and 1.44 Å (132° apart). O3 has 1 B at 1.37 Å and 2 Bi at 2.11 and 2.61 Å.", "Formation energy: −2.322 eV per atom, from rhombohedral Bi (space group R-3m), α-rhombohedral B (space group R-3m) and O₂ molecules.", "Magnetism: no moments survive from a start with parallel spins.", "Band gap (r²SCAN+D4): 4.36 eV, indirect, from the zone-boundary point k = (1, 0, −0.5) to the zone-boundary point k = (0, 0, 0.5). The least direct gap is 4.85 eV, at the zone-boundary point k = (0, 0, 0.5). Spin–orbit coupling, which is left out, may narrow this gap. In our tests on 266 insulators with bismuth, pooled over methods from PBE and r²SCAN to hybrids and G₀W₀, it took 0.45 eV off the gap in the median, and up to 1.7. Here k is in the reciprocal axes of the conventional cell."]}, "run_times": {"this_calculation": ["r²SCAN+D4 single point, 2 runs (10 atoms): 13 s (384 k-points) and 22 s (96 k-points, spin-polarised) on 4 vCPUs (AMD EPYC).", "r²SCAN+D4 relaxation (10 atoms, 96 k-points, 12 steps): 56 s on 4 vCPUs (AMD EPYC).", "r²SCAN+D4 single point with band energies, 3 runs (10 atoms, 96 k-points): from 8 s (bands at 33 k-points) to 12 s (bands at 163 k-points) on 4 vCPUs, summing to 31 s.", "Together these used 8.1 vCPU-minutes."]}}